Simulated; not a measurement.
{"formula": "BaSrAu2Sb2", "space_group": "P-3m1", "property": "band gap", "method": {"name": "HSE06, without phonons or spin–orbit coupling, but for the values that name the coupling", "program": "dft", "known_error": "In our tests HSE06 closed several narrow gaps, of up to 0.3 eV, and an optical one of 0.75 eV. A zero can also be false where the real crystal has a lower symmetry."}, "values": {"band_gap_eV": 0.0, "band_gap_with_spin_orbit_eV": 0.0}, "structure": {"cell": {"a": 4.737, "c": 8.975}, "sites": [["Ba", "1a", 0, 0, 0], ["Sr", "1b", 0, 0, 0.5], ["Au", "2d", "1/3", "2/3", 0.269], ["Sb", "2d", "1/3", "2/3", 0.7423]], "relaxed_in": "r²SCAN+rVV10", "starting_structure": "a calculated one from the Open Quantum Materials Database"}, "ground_state": {"method": "r²SCAN+rVV10", "program": "dft", "energy_above_hull_meV_per_atom": 0, "band_gap_eV": 0.0, "band_gap_with_spin_orbit_eV": 0.0, "magnetic_order": "none"}, "notes_on_the_results": {"notes": ["The valence and conduction bands overlap, by at least 0.20 eV.", "When HSE06 is made self-consistent with spin–orbit coupling, any gap is still under 0.05 eV."]}, "run_times": {"this_property": ["HSE06 single point with band energies (6 atoms, 108 k-points, bands at 5 k-points): 59 s on 16 vCPUs (AMD EPYC).", "HSE06+SOC single point with band energies (6 atoms, 108 k-points, bands at 3 k-points): 5.0 min on 16 vCPUs (AMD EPYC).", "Together these used 96 vCPU-minutes."]}}